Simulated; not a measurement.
{"formula": "ZnAl2Te4", "space_group": "I-4", "property": "point defect", "of": {"defect": "Si on Al's site", "site": ["Al", "2c", 0, 0.5, 0.25]}, "method": {"name": "DD-RSH-CAM supercell at one k-point, with the atoms held where r²SCAN+rVV10 left them after a search in PBEsol, and corrected for its size", "program": "VASP 6.6.1, with our DFT code for the band gap and the permittivities, and pydefect 0.10.1 for the correction", "known_error": "Seventeen donors' levels were 0.19 eV from measured ones on average, but the six deeper than 0.1 eV were 0.4 off and the worst 1.7."}, "notes": ["VASP then ran DD-RSH-CAM on four of the defect's structures and on the perfect cell, with the atoms held. Those are the states that were stable in r²SCAN or might become so, and the hybrid hasn't tested any other charge. The valence-band top is the perfect cell's highest level, moved by r²SCAN's step from its k-point to the true top, and the gap of 2.7 eV is DD-RSH-CAM's by our DFT code. These values leave out spin–orbit coupling, which narrows the ground state's gap by 0.27 eV. DD-RSH-CAM's share of exact exchange falls from 100% at short range to 14% at long range, which is the inverse of the crystal's electronic permittivity, and is half way between at 0.4 Å.", "Only the nearest neighbours are listed, so longer bonds may be left out.", "The remaining notes are on the crystal's structure and ground state.", "The gap in r²SCAN+rVV10 is typically 20 to 30% too narrow, by our tests.", "With spin–orbit coupling a gap in r²SCAN+rVV10 is usually too narrow, so it needn't be nearer the real one than the gap without."], "caution": "Some of these results are doubtful; see the notes after them.", "values": {"host_band_gap_eV": 2.7, "stable_charges": [1, 0, -1], "transition_levels": [{"charges": "+1/0", "above_valence_band_eV": 1.84, "below_conduction_band_eV": 0.86}, {"charges": "0/-1", "above_valence_band_eV": 1.98, "below_conduction_band_eV": 0.72}]}, "structure": {"cell": {"a": 6, "c": 11.829}, "sites": [["Zn", "2a", 0, 0, 0], ["Al", "2b", 0, 0, 0.5], ["Al", "2c", 0, 0.5, 0.25], ["Te", "8g", 0.2349, 0.2617, 0.6328]], "relaxed_in": "r²SCAN+rVV10", "starting_structure": "a calculated one from the Materials Project"}, "ground_state": {"method": "r²SCAN+rVV10", "program": "our DFT code", "energy_above_hull_meV_per_atom": 0, "magnetic_order": "none"}, "notes_on_the_results": {"notes": ["Charges from +1 to −1 were calculated, in a supercell of 56 atoms whose images lie 12.0 Å apart. There, at one mean-value k-point, away from Γ, VASP relaxed ten defect structures with PBEsol, and then, with r²SCAN+rVV10, the best at each charge that the defect held. A relaxation stops, often at its first step in the second functional, once it is predicted to gain under 4 meV more in the first or 8 meV in the second, and that gain is counted. One that runs out of steps may have up to 50 meV left. The size correction (after Kumagai and Oba) uses a static permittivity of 9.6 to 9.8 by axis. Of two sites it is on the one that is lowest at a charge of +1, by 0.02 eV in PBEsol. Its other charges were started only there, and on another site its levels may differ.", "As the Fermi level rises through the gap, the defect's charge goes from +1 to 0, then −1. (+1/0) lies 1.84 eV above the valence-band top and 0.86 eV below the conduction-band bottom. (0/−1) lies 1.98 eV above the valence-band top and 0.72 eV below the conduction-band bottom.", "Counting from the valence-band top, the study from r²SCAN+rVV10's energies, in HSE06's gap of 2.4 eV, has (+1/0) at 1.56 eV; (0/−1) unsettled at 1.95 eV. That puts (+1/0) 0.89 eV below HSE06's conduction-band bottom. That study's energy at a charge of 0 isn't plain r²SCAN's, whose self-interaction tends to spread a carrier. The trapped electron's energy is taken from its orbital, as calculated in the same structure without that carrier. Not all of that study's levels are settled.", "At a charge of +1, it has 4 Te at 2.55 Å, where Al had 4 Te at 2.63 Å. At a charge of 0, with one unpaired electron and 87% of the atoms' spin on one Si and four Te, it has 4 Te at 2.64 to 2.68 Å, where Al had 4 Te at 2.63 Å. At a charge of −1, it has 4 Te at 2.73 to 2.85 Å, where Al had 4 Te at 2.63 Å, and lies 0.3 Å off the site.", "With self-interaction taken out, the study in r²SCAN traps an electron 0.89 eV from the conduction-band bottom, at a charge of 0. Methods can differ by half an eV or more on such a carrier, even on one structure.", "The charge 0 is stable by only 0.07 eV, which is within this method's error, so it may not be stable at all."]}, "run_times": {"this_property": ["Our DFT code, r²SCAN DFPT permittivity and Born charges with their ground state (7 atoms, 75 k-points, 7×7×7 k-mesh for the density and further k-points of its own for the field's response): 25 s on 16 vCPUs (AMD EPYC).", "Our DFT code, RPA@r²SCAN dielectric matrix at one q-point with its ground state (7 atoms, 4 k-points, 888 empty bands, 150 eV screening cutoff): 17 s on 16 vCPUs (AMD EPYC).", "Our DFT code, DD-RSH-CAM single point (7 atoms, 4×4×4 k-mesh): 52 s on 16 vCPUs (AMD EPYC).", "Our DFT code, DD-RSH-CAM's screened stand-in single point with band energies (7 atoms, 4×4×4 k-mesh, bands at 2 k-points): 67 s on 16 vCPUs (AMD EPYC).", "Our DFT code, r²SCAN single point, 2 runs (7 atoms): 8 s (4×4×4 k-mesh) and 13 s (200 k-points) on 4 vCPUs (AMD EPYC).", "Our DFT code, r²SCAN single point with band energies, 3 runs (7 atoms): from 8 s (5×5×5 k-mesh, bands at 4 k-points) to 15 s (4×4×4 k-mesh, bands at 62 k-points) on 4 vCPUs (AMD EPYC), summing to 37 s.", "Our DFT code, HSE06 single point with band energies (7 atoms, 4×4×4 k-mesh, bands at 2 k-points): 48 s on 16 vCPUs (AMD EPYC).", "Our DFT code, r²SCAN DFPT Γ-point phonons, permittivity and Born charges with their ground state (7 atoms, 75 k-points, 7×7×7 k-mesh for the density and further k-points of its own for the field's response): 44 s on 16 vCPUs (AMD EPYC).", "pydefect, finite-size charge corrections, 16 runs: 2 to 3 s each on 4 vCPUs, summing to 42 s.", "Its runs, timed or not, include those on the perfect crystal, and the semilocal search for the defect's structures."]}}